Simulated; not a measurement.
{"formula": "Cu2HgSiSe2S2", "space_group": "C2", "property": "elastic stiffness", "method": {"name": "r²SCAN, from the stresses under strains of about 1% with the atoms relaxed, at 0 K", "program": "dft", "known_error": "In our tests of r²SCAN on semiconductors and insulators without moments, the bulk modulus was typically 6% from the measured one (167 crystals), and the shear modulus 4%, mostly too high (57)."}, "notes": ["The constants are the independent ones, in Voigt's notation, with x along a and y in the plane of a and b.", "The first three moduli are a polycrystal's, as Hill's means of Reuss's and Voigt's bounds, and they give the sound speeds and the Debye temperature. The hydrostatic bulk modulus is a single crystal's, in the limit of zero pressure. The minimum conductivity is Cahill's estimate of what vibrations alone would carry in the same solid fully disordered, at high temperature, and isn't the crystal's.", "An elastically stable crystal can still have unstable vibrations.", "The values leave out spin–orbit coupling.", "The remaining notes are on the crystal's structure and ground state.", "r²SCAN puts Cu's and Ag's filled d levels too high, so such a compound's gap is typically 0.6 to 1.1 eV too narrow, and can close."], "values": {"bulk_modulus_GPa": 72.8, "shear_modulus_GPa": 27.8, "young_modulus_GPa": 74.0, "poisson_ratio": 0.33, "elastically_stable": true, "elastic_constants_GPa": {"C11": 108, "C12": 61.5, "C13": 47.5, "C22": 98.4, "C23": 62.2, "C33": 107, "C44": 40.0, "C55": 23.6, "C66": 38.7, "C15": -11.8, "C25": -0.1, "C35": 6.6, "C46": -1.5}, "density_g_per_cm3": 5.77, "hydrostatic_bulk_modulus_GPa": 72.7, "bulk_modulus_bounds_GPa": [72.7, 72.9], "shear_modulus_bounds_GPa": [25.7, 30.0], "universal_anisotropy_index": 0.84, "bulk_over_shear_modulus": 2.62, "young_moduli_along_x_y_z_GPa": [61.8, 48.9, 63.8], "linear_compressibilities_along_x_y_z_per_TPa": [5.0, 4.09, 4.66], "longitudinal_sound_speed_km_per_s": 4.37, "transverse_sound_speed_km_per_s": 2.2, "mean_sound_speed_km_per_s": 2.46, "debye_temperature_K": 267, "minimum_lattice_thermal_conductivity_W_per_m_K": 0.64}, "structure": {"cell": {"a": 11.9, "b": 5.605, "c": 5.613, "beta": 117.3}, "sites": [["Cu", "4c", 0.2502, 0, 0.2799], ["Hg", "2a", 0, 0.506, 0], ["Si", "2b", 0, 0.0208, 0.5], ["Se", "4c", 0.1362, 0.79, 0.8533], ["S", "4c", 0.1277, 0.2273, 0.4072]], "relaxed_in": "r²SCAN", "starting_structure": "a calculated one from the Open Quantum Materials Database"}, "ground_state": {"method": "r²SCAN", "program": "dft", "energy_above_hull_meV_per_atom": 21, "magnetic_order": "none"}, "run_times": {"this_property": ["r²SCAN relaxation in a fixed cell for the elastic constants, 9 runs (8 atoms, 12×12×12 k-mesh): from 2.1 min (3 steps) to 11 min (8 steps) on 16 vCPUs (AMD EPYC), summing to 55 min.", "r²SCAN single point for the elastic constants (8 atoms, 12×12×12 k-mesh): 34 s on 16 vCPUs (AMD EPYC).", "Together these used 15 vCPU-hours."]}}